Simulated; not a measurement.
{"title": "A matched pair for the selective deposition of Mo: Mo(cht)(CO)₃, with Hacac as the inhibitor, on Mo(110) and on SiO₂", "precursor": "Mo(cht)(CO)₃ [tricarbonyl(cycloheptatriene)molybdenum]", "inhibitor": "Hacac [acetylacetone (enol)]", "co-reactant": "H₂ [hydrogen]", "series": ["Selective deposition: each precursor, after Hacac [acetylacetone (enol)], on two surfaces. The first is bare Mo(110), and the second is amorphous SiO₂ with 4.1 OH per nm²", "Selective deposition: Mo(cht)(CO)₃ [tricarbonyl(cycloheptatriene)molybdenum], after each inhibitor, on two surfaces. The first is bare Mo(110), and the second is amorphous SiO₂ with 4.1 OH per nm²"], "method": "Plane-wave PAW DFT, on periodic slabs. Learned potentials quenched any glass and proposed the poses and paths, and r²SCAN+rVV10 refined the lowest, so it gives the structures, bond lengths and charges. The other functionals' energies are single points on those structures, with hybrids only where the slab has a gap. A lower pose or path may exist, and only a few sorts of first reaction were searched. On a layer those were up to three sorts at what is left of the surface, and one attack on the inhibitor.", "known_errors": "Such calculations failed our test of whether they predict a measured selectivity. A kinetic rule, which we fixed beforehand, turned their energies into a call of growth on one surface, on the other, or with no selectivity. It was right for 22 of 50 published cases (44%), where always saying “no selectivity” is right for 25. Of the 25 selective cases it got 6 and had 3 backwards, and it called 9 of the other 25 selective. Where all the functionals agreed it was right for 19 of 38. On 24 further cases it got 11, as does that same guess. This tests the slabs, the energies and that rule together, and says nothing of any one energy's accuracy. The simpler comparisons of rates that are given here weren't tested themselves, and neither they nor the methods' agreement should be read as a forecast of whether or where a film grows. Each surface is one small, ideal patch, which is taken to stay as it is. A rate is that of the most reactive site that was found, however scarce, so a face with few such sites can seem as reactive as one with many. Steps, grain boundaries, dirt, later reactions, the precursor's decomposition in the gas and the growth of nuclei are left out, so a ratio of first steps' rates isn't a film's selectivity. This method's transition states missed our check against measurements: r²SCAN+rVV10 put 18 of 19, mostly of small molecules on silicon and metals, lower against the gas than experiments do, and was off by 0.38 eV on average (76% of their mean size, or 3.7 decades in a rate at 250 °C), and rev-vdW-DF2 by 0.30 eV (59%). A second check judged r²SCAN+rVV10's mean errors by pass marks that we fixed beforehand. Its measurements are mostly of small molecules, and its desorptions mostly of weakly bound ones, near 200 K. The 55 free-energy barriers to desorption from metals were 22% off, mostly too high, which passes, but is no better than guessing one value for all (rev-vdW-DF2 was 30% off, mostly too low, and misses). Without Au and Ag r²SCAN+rVV10's error is 32%, which would miss. The 31 on bare oxides and graphite were 18% off, which passes (rev-vdW-DF2 was 29% off, and misses). The 20 prefactors of desorption were 1.5 decades off, mostly too high, which only just passes, but is no better than guessing one value for all. The 16 free-energy barriers to a first reaction on metals were 26% off, mostly too low, which misses (rev-vdW-DF2 was 26% off, mostly too low, and misses). The 14 free-energy barriers to a layer's decomposition on metals were 51% off, mostly too high, which misses, and is no better than guessing one value for all (rev-vdW-DF2 was 50% off, and misses). The worst was four times too high, in a perfect layer that left its fragments no free site, and 3 more layers gave no value. The 10 chances that a precursor reacts at a collision were 4.2 decades off, too high in 8, which misses, and is no better than guessing one value for all (rev-vdW-DF2 was 4.0 decades off, too high in 8, and misses). About half of those references are our estimates from the dose that saturates a face, whereas the calculation is for its best site. The 12 chances that H₂ or CH₄ reacts at a collision with a metal were 1.6 decades off, too high in 12, which passes (rev-vdW-DF2 was 1.0 decades off, too high in 10, and passes). The 43 full layers' densities were 27% off, which misses. On metals the outcome was right for 42 of 43 molecules that react on heating, and 18 of 27 that leave whole, which misses. Another 5 of its slowest cases hadn't ended. No rate was checked for a precursor of Mo, Ru or Hf, on a native oxide, or for any precursor on a layer. The SiO₂ slab isn't in its lowest form. The values here count from the slab as it was prepared, unless they say otherwise.", "definitions": "Energies are electronic ones, in eV, with no zero-point term. A binding energy, a top and a reaction energy count from the surface and the molecule apart, and are negative where they lie lower. A reaction's top is its highest saddle, or what stands in for one, and its products may lie higher still. Its barrier is that top above the whole molecule's bound state, as it's given. No barrier was searched between that state and the gas or a path's start, so the desorption barrier is taken as the binding's size. A reaction's values are those of the site where its path was followed, and its product may lie lower at another. A table of the fastest reaction's rates takes each method's own fastest at each temperature. But on a layer each reaction's way in from the gas was followed too, and gives the top where it's the harder step. A layer's loss counts from the intact layer, with any co-reactant apart. It's that of one of the better-held molecules, so a weaker one may go sooner, and the last ones later. A method that has no value for it is given r²SCAN+rVV10's in the fates. Those and the uptakes are a freshly dosed layer's, before any co-reactant. A star marks what is bound to the surface, and ·H a molecule or ligand that has taken up a hydrogen.", "rates": {"about": "Rates are by transition-state theory, from each named method's energies on r²SCAN+rVV10's structures, with a value for each temperature. The spread is the range of the methods' logarithms. rev-vdW-DF2 and optB88-vdW are close kin, so their agreement shows little. Gases are ideal, with their translation, rigid rotation, symmetry number and spin. Calculated vibrations are r²SCAN+rVV10's harmonic ones, of the whole molecule and of the surface's light atoms that it engages. A small imaginary one counts as real, and any under 50 cm⁻¹ is raised to that. Estimated vibrations come from a rule of ours, which turns a gas's rigid motions into soft vibrations and is fitted to calculated ones, so their prefactors are only typical ones. On 919 calculated states, most of them outside that fit, it misses the free energy's thermal part by 12% on average (about 13-fold in a rate at 280 °C), and by far more with bulky ligands, so it's shifted to match a like calculated state where there is one. For a bulky precursor that is bonded or reacting on an insulator's layer, that shift instead comes from fits of ours to how tightly its structure is held, made on about 4,000 calculated states. With each face left out in turn, they miss those states' thermal part by 5% on average (about threefold in a rate at 250 °C). They're less sure in the most crowded states, and at a top that is no saddle. On a conductor's layer the same fits are used, and are less sure, since they were made on insulators. They're corrected there by half of their mean miss on the clean face, for that precursor or else for others. Every site is taken to cover 0.2 nm², to match the calculated one, to ignore its neighbours and to trap each molecule that strikes it while it's empty. Desorption follows from that by detailed balance. “At once” marks a constant over kT/h, about 10¹³ s⁻¹, where this theory fails and no spread is given. A reaction's rate is how fast an unreacted site is converted for good, if that were its only reaction. A product can fall back until its by-product leaves, or until a further step uses it up, which is assumed to take a second. Only the time that a site spends unreacted is counted, so a rate can exceed that step's. A layer's group that leaves as a molecule counts as lost only once it's in the gas. An H atom that splits off an arriving molecule on a metal is assumed not to return. The rate includes the wait for a molecule, so it can't exceed the collisions, and methods that all reach that limit may still differ on the barrier. Tunnelling, other conformers and a weakly bound molecule's free gliding are left out, so the spread isn't the whole error. These are single steps on an ideal face, and not rates of growth.", "celsius": [150, 250, 350], "pressures_Pa": {"precursor": 10, "inhibitor": 100, "co-reactant": 100}}, "surfaces": {"Mo(110)": {"is": "bare Mo(110)", "work_function_eV": {"r²SCAN+rVV10": 4.74}}, "SiO₂": {"is": "amorphous SiO₂ with 4.1 OH per nm²", "note": "This is one patch of 1.5 nm² of one glass, whose sites differ from each other and from other patches'. It has strained small rings, and hollows about 5 Å deep.", "slab's_band_edges_from_the_vacuum_eV": {"r²SCAN+rVV10": {"highest_filled": -8.15, "lowest_empty": -1.93}, "HSE06-D3(BJ)": {"highest_filled": -9.09, "lowest_empty": -1.75}}}}, "precursor_on_the_clean_surfaces": {"Mo(110)": {"cell": "1.12 nm², 64 atoms before the gas, 3×3 k-points and 540 eV", "doubts": ["Some of these results are doubtful; see the notes after them."], "whole_molecule": {"held_by": "4 bonds between its Mo and the face's Mo, 10 bonds between its C and the face's Mo and 4 bonds between its O and the face's Mo", "shortest_distances_Å": {"its Mo to the face's Mo": 2.72, "its C to the face's Mo": 2.2, "its O to the face's Mo": 2.12}, "its_most_stretched_bond": "Mo–C, by 48%", "bader_charge_of_the_bound_molecule_e": -2.9, "binding_energy_eV": {"r²SCAN+rVV10": -5.95, "rev-vdW-DF2": -5.33, "optB88-vdW": -4.95, "spread": "1.00 eV (17%)"}, "vibrations": "calculated", "desorption": {"log10_prefactor_per_second_at_250_C": 20.7, "log10_rate_constant_per_second": {"r²SCAN+rVV10": [-52.1, -38.1, -28.7], "rev-vdW-DF2": [-44.7, -32.1, -23.7], "optB88-vdW": [-40.2, -28.5, -20.6], "spread": [11.9, 9.6, 8.1]}}}, "fastest_reaction_by_r²SCAN+rVV10_at_250_C": {"equation": "Mo(cht)(CO)₃ → Mo(cht)(CO)₂* + CO*", "doubts": ["Some of these results are doubtful; see the notes after them."], "sort": "scission of its Mo–CO bond", "lengths_at_its_top_Å": {"Mo–C, parting": 2.58}, "bader_charge_of_the_gas's_atoms_at_its_end_e": -3.26, "barrier_eV": {"r²SCAN+rVV10": 0.34, "rev-vdW-DF2": 0.39, "optB88-vdW": 0.3, "spread": "0.09 eV (26%)"}, "top_eV": {"r²SCAN+rVV10": -5.6, "rev-vdW-DF2": -4.94, "optB88-vdW": -4.64, "spread": "0.96 eV (17%)"}, "reaction_energy_eV": {"r²SCAN+rVV10": -6.26, "rev-vdW-DF2": -5.57, "optB88-vdW": -5.29, "spread": "0.97 eV (15%)"}, "vibrations": "calculated", "log10_prefactor_per_second_at_250_C": 12.4, "notes_on_the_results": {"doubts": ["By r²SCAN+rVV10 at 250 °C its product mostly falls back, so its rate rests on the assumed further step, and would be higher if that is quicker, as when its parts move apart on the metal or one of them desorbs.", "One of its bonds parts where no saddle was located, so its saddle is that of another stage.", "Its reaction energy is that of a lower form of the product, to which no way was calculated."]}}, "log10_rate_of_the_fastest_reaction_per_site_per_second": {"r²SCAN+rVV10": [2.4, 2.0, 1.6], "rev-vdW-DF2": [1.5, 1.2, 1.0], "optB88-vdW": [2.7, 2.2, 1.8], "spread": [1.2, 1.0, 0.8]}, "notes_on_the_results": {"doubts": ["The bound molecule has a bond far longer than in the gas (Mo–C, by 48%), so it's only loosely called whole. Its binding, and the barriers that count from it, are those of a molecule that has already opened or partly come apart."]}}, "SiO₂": {"cell": "1.45 nm², 101 atoms before the gas, 1×1 k-points and 540 eV", "doubts": ["The loss of its triene wasn't among the sorts that were searched, and might be faster than any that is given."], "whole_molecule": {"held_by": "2 hydrogen bonds between its O and the face's H", "shortest_distances_Å": {"its O to the face's H": 1.8}, "its_most_stretched_bond": "Mo–C, by 3%", "bader_charge_of_the_bound_molecule_e": 0.03, "binding_energy_eV": {"r²SCAN+rVV10": -1.15, "rev-vdW-DF2": -1.04, "optB88-vdW": -1.39, "HSE06-D3(BJ)": -1.27, "ωB97M-V": -1.16, "spread": "0.35 eV (30%)"}, "vibrations": "calculated", "desorption": {"log10_prefactor_per_second_at_250_C": 19.2, "log10_rate_constant_per_second": {"r²SCAN+rVV10": [6.8, 9.2, 10.8], "rev-vdW-DF2": [8.1, 10.3, 11.7], "optB88-vdW": [4.0, 6.9, 8.8], "HSE06-D3(BJ)": [5.3, 8.0, 9.8], "ωB97M-V": [6.7, 9.1, 10.7], "spread": [4.1, 3.4, 2.9]}}}, "fastest_reaction_by_r²SCAN+rVV10_at_250_C": {"equation": "O–H* + Mo(cht)(CO)₃ → O–Mo(CO)₃(cht·H)*", "doubts": ["Some of these results are doubtful; see the notes after them."], "sort": "addition of the face's O–H to its cht ligand and its Mo", "lengths_at_its_top_Å": {"O–H, parting": 1.39, "H–C, forming": 1.4, "Mo–O, forming": 3.32}, "bader_charge_of_the_gas's_atoms_at_its_end_e": 0.75, "barrier_eV": {"r²SCAN+rVV10": 1.2, "rev-vdW-DF2": 1.09, "optB88-vdW": 1.13, "HSE06-D3(BJ)": 1.25, "ωB97M-V": 1.19, "spread": "0.16 eV (13%)"}, "top_eV": {"r²SCAN+rVV10": 0.05, "rev-vdW-DF2": 0.05, "optB88-vdW": -0.26, "HSE06-D3(BJ)": -0.03, "ωB97M-V": 0.03, "spread": "0.31 eV"}, "reaction_energy_eV": {"r²SCAN+rVV10": -1.12, "rev-vdW-DF2": -1.01, "optB88-vdW": -1.33, "HSE06-D3(BJ)": -1.15, "ωB97M-V": -1.28, "spread": "0.32 eV (29%)"}, "vibrations": "calculated", "log10_prefactor_per_second_at_250_C": 13.8, "notes_on_the_results": {"doubts": ["By r²SCAN+rVV10 at 250 °C its product mostly falls back, so its rate rests on the assumed further step, and would be higher if that is quicker.", "A path with a saddle 0.14 eV lower was passed over, for its poorer product or its other stages."]}}, "log10_rate_of_the_fastest_reaction_per_site_per_second": {"r²SCAN+rVV10": [-2.2, -4.4, -5.9], "rev-vdW-DF2": [-3.4, -5.5, -6.8], "optB88-vdW": [0.0, -2.3, -4.2], "HSE06-D3(BJ)": [-1.8, -4.1, -5.7], "ωB97M-V": [-1.5, -2.8, -4.5], "spread": [3.4, 3.2, 2.6]}, "other_reactions": [{"equation": "Mo(cht)(CO)₃ → Mo(cht)(CO)₂* + CO", "r²SCAN+rVV10": {"reaction_energy_with_the_by_product_in_the_gas_eV": 0.73}}]}}, "inhibitor_on_the_clean_surfaces": {"Mo(110)": {"cell": "1.12 nm², 64 atoms before the gas, 3×3 k-points and 540 eV", "whole_molecule": {"held_by": "2 bonds between its O and the face's Mo and 6 bonds between its C and the face's Mo", "shortest_distances_Å": {"its O to the face's Mo": 2.04, "its C to the face's Mo": 2.22}, "its_most_stretched_bond": "C–O, by 10%", "bader_charge_of_the_bound_molecule_e": -1.25, "binding_energy_eV": {"r²SCAN+rVV10": -2.92, "rev-vdW-DF2": -2.55, "optB88-vdW": -2.43, "spread": "0.49 eV (17%)"}, "vibrations": "calculated", "desorption": {"log10_prefactor_per_second_at_250_C": 20.3, "log10_rate_constant_per_second": {"r²SCAN+rVV10": [-14.8, -8.1, -3.6], "rev-vdW-DF2": [-10.4, -4.5, -0.5], "optB88-vdW": [-9.0, -3.3, 0.4], "spread": [5.8, 4.8, 4.0]}}}, "fastest_reaction_by_r²SCAN+rVV10_at_250_C": {"equation": "Hacac → C₅H₇O₂* + H*, by C–H scission", "doubts": ["Some of these results are doubtful; see the notes after them."], "sort": "scission of one of its C–H bonds", "lengths_at_its_top_Å": {"C–H, parting": 1.49}, "bader_charge_of_the_gas's_atoms_at_its_end_e": -1.76, "barrier_eV": {"r²SCAN+rVV10": 0.21, "rev-vdW-DF2": 0.19, "optB88-vdW": 0.23, "spread": "0.04 eV (19%)"}, "top_eV": {"r²SCAN+rVV10": -2.71, "rev-vdW-DF2": -2.35, "optB88-vdW": -2.2, "spread": "0.51 eV (19%)"}, "vibrations": "calculated", "log10_prefactor_per_second_at_250_C": 13.2, "notes_on_the_results": {"doubts": ["Its reaction energy is that of a lower form of the product, to which no way was calculated."]}}, "log10_rate_of_the_fastest_reaction_per_site_per_second": {"r²SCAN+rVV10": [5.4, 5.4, 5.3], "rev-vdW-DF2": [5.4, 5.4, 5.3], "optB88-vdW": [5.4, 5.4, 5.3], "spread": [0.0, 0.0, 0.0]}, "other_reactions": [{"equation": "Hacac → acac* + H*, by O–H scission"}]}, "SiO₂": {"cell": "1.45 nm², 101 atoms before the gas, 1×1 k-points and 540 eV", "whole_molecule": {"held_by": "1 hydrogen bond between its O and the face's H", "shortest_distances_Å": {"its O to the face's H": 1.67}, "bader_charge_of_the_bound_molecule_e": 0.05, "binding_energy_eV": {"r²SCAN+rVV10": -1.15, "rev-vdW-DF2": -1.07, "optB88-vdW": -1.32, "HSE06-D3(BJ)": -1.18, "ωB97M-V": -1.15, "spread": "0.25 eV (22%)"}, "vibrations": "calculated", "desorption": {"log10_prefactor_per_second_at_250_C": 18.1, "log10_rate_constant_per_second": {"r²SCAN+rVV10": [5.5, 7.9, 9.5], "rev-vdW-DF2": [6.5, 8.7, 10.2], "optB88-vdW": [3.5, 6.3, 8.2], "HSE06-D3(BJ)": [5.1, 7.6, 9.3], "ωB97M-V": [5.5, 7.9, 9.6], "spread": [3.0, 2.4, 2.0]}}}, "fastest_reaction_by_r²SCAN+rVV10_at_250_C": {"equation": "OH* + Hacac → acac* + H₂O", "doubts": ["Some of these results are doubtful; see the notes after them."], "sort": "condensation of its O–H with the face's O–H group", "lengths_at_its_top_Å": {"O–H, parting": 1.37, "Si–O, parting": 1.82, "H–O, forming": 1.07, "Si–O, forming": 1.77}, "barrier_eV": {"r²SCAN+rVV10": 1.35, "rev-vdW-DF2": 1.36, "optB88-vdW": 1.5, "HSE06-D3(BJ)": 1.45, "ωB97M-V": 1.43, "spread": "0.15 eV (11%)"}, "top_eV": {"r²SCAN+rVV10": 0.2, "rev-vdW-DF2": 0.3, "optB88-vdW": 0.18, "HSE06-D3(BJ)": 0.27, "ωB97M-V": 0.28, "spread": "0.12 eV (60%)"}, "desorption_barrier_of_the_by_product_eV": {"r²SCAN+rVV10": 0.53, "rev-vdW-DF2": 0.36, "optB88-vdW": 0.45, "HSE06-D3(BJ)": 0.33, "ωB97M-V": 0.49, "spread": "0.20 eV (38%)"}, "vibrations": "calculated", "log10_prefactor_per_second_at_250_C": 11.8, "notes_on_the_results": {"doubts": ["A stretch of its way has no located saddle, and a higher one may lie there."]}}, "log10_rate_of_the_fastest_reaction_per_site_per_second": {"r²SCAN+rVV10": [-4.3, -3.6, -3.2], "rev-vdW-DF2": [-5.4, -4.6, -4.0], "optB88-vdW": [-4.3, -3.5, -3.0], "HSE06-D3(BJ)": [-4.3, -4.2, -3.7], "ωB97M-V": [-4.2, -4.0, -3.8], "spread": [1.2, 1.1, 1.0]}, "other_reactions": [{"equation": "Hacac → acac* + H*, by O–H scission, opening one of the face's Si–O bonds", "notes_on_the_results": {"doubts": ["At 250 °C its product mostly falls back."]}}]}}, "inhibitor_layers": {"Mo(110)": {"form": "a layer of C₅H₇O₂ from Hacac, held by C–Mo and O–Mo bonds (Hacac → C₅H₇O₂* + ½ H₂)", "height_Å": 4.3, "bonds_to_the_face": {"C–Mo": {"for_each_molecule": 4.0, "mean_Å": 2.37}, "O–Mo": {"for_each_molecule": 4.6, "mean_Å": 2.19}}, "share_of_the_face_hidden_from_above": 0.97, "widest_opening_from_above_Å": 0.9, "widest_opening_with_one_missing_Å": 2.8, "energy_of_adding_the_first_eV": {"r²SCAN+rVV10": -3.29, "rev-vdW-DF2": -3.01, "optB88-vdW": -2.99, "spread": "0.30 eV (9%)"}, "loss_by_H₂": {"equation": "C₅H₇O₂* + H₂ → Hacac + H*", "doubts": ["Some of these results are doubtful; see the notes after them."], "reaction_energy_with_the_by_product_in_the_gas_eV": {"r²SCAN+rVV10": 1.3, "rev-vdW-DF2": 1.06, "optB88-vdW": 1.21, "spread": "0.24 eV (18%)"}, "vibrations": "calculated", "log10_rate_per_molecule_per_second": {"r²SCAN+rVV10": [-5.8, -3.1, -1.9], "rev-vdW-DF2": [-5.5, -3.8, -2.6], "optB88-vdW": [-6.2, -4.4, -3.1], "spread": [0.7, 1.3, 1.2]}, "notes_on_the_results": {"doubts": ["The layer is crowded, in that its weakest molecule gains 2.1 eV less than a lone one in r²SCAN+rVV10. Any one molecule's loss can relieve that, so a fast loss may only thin the layer."]}}}, "SiO₂": {"doubts": ["Some of these results are doubtful; see the notes after them."], "molecules_in_the_cell": 1, "molecules_per_nm2": 0.7, "height_Å": 4.3, "bonds_to_the_face": {"O–Si": {"for_each_molecule": 2.0, "mean_Å": 1.82}}, "hydrogen_bonds": {"the face's O–H to its O": {"for_each_molecule": 1.0, "mean_Å": 1.97}}, "share_of_the_face_hidden_from_above": 0.24, "widest_opening_from_above_Å": 8.0, "face's_protons_left_in_the_cell": {"O–H": 7}, "energy_of_adding_the_first_eV": {"r²SCAN+rVV10": -1.19, "rev-vdW-DF2": -1.0, "optB88-vdW": -1.19, "HSE06-D3(BJ)": -1.16, "ωB97M-V": -1.25, "spread": "0.25 eV (21%)"}, "notes_on_the_results": {"doubts": ["By r²SCAN+rVV10 this form wouldn't be taken up in 100 s at 100 Pa and then stay for a second, between 100 and 300 °C, so the layer may not form.", "The layer that we call full hides 24% of the face, not counting the face's own groups, and has an opening 8.0 Å wide. One more molecule can be added, and only our criterion on its energy stops the layer there."]}}}, "precursor_on_a_full_layer": {"Mo(110)": {"cell": "1.54 nm², with 158 atoms in the slab and its layer, 2×2 k-points and a cutoff of 540 eV", "whole_molecule": {"held_by": "no bond or hydrogen bond, going by distances", "shortest_distances_Å": {"its H to an inhibitor's H": 2.1}, "height_of_its_Mo_above_the_undisturbed_layer's_highest_heavy_atom_Å": 3.2, "bader_charge_of_the_bound_molecule_e": -0.05, "binding_energy_eV": {"r²SCAN+rVV10": -0.68, "rev-vdW-DF2": -0.58, "optB88-vdW": -0.81, "spread": "0.23 eV (34%)"}, "vibrations": "estimated", "desorption": {"log10_prefactor_per_second_at_250_C": 17.9, "log10_rate_constant_per_second": {"r²SCAN+rVV10": [11.1, 12.4, "at once"], "rev-vdW-DF2": [12.4, "at once", "at once"], "optB88-vdW": [9.6, 11.2, 12.3], "spread": [2.8, null, null]}}}, "fastest_reaction_by_r²SCAN+rVV10_at_250_C": {"equation": "[C₅H₇O₂]* + Mo(cht)(CO)₃ → [C₅H₇O₂]Mo(cht)(CO)₂* + CO, where the inhibitor's group is in square brackets", "doubts": ["Its by-product was started where a simple model of dispersion holds it well, so it may bind more strongly elsewhere on the surface.", "Some of these results are doubtful; see the notes after them."], "sort": "an attack at a lone pair of the inhibitor's O", "lengths_at_its_top_Å": {"Mo–C, parting": 2.57, "Mo–O, forming": 2.26}, "barrier_eV": {"r²SCAN+rVV10": 2.3, "rev-vdW-DF2": 2.26, "optB88-vdW": 2.15, "spread": "0.15 eV (7%)"}, "top_eV": {"r²SCAN+rVV10": 1.61, "rev-vdW-DF2": 1.68, "optB88-vdW": 1.34, "spread": "0.34 eV (21%)"}, "reaction_energy_with_the_by_product_in_the_gas_eV": {"r²SCAN+rVV10": 1.56, "rev-vdW-DF2": 1.58, "optB88-vdW": 1.3, "spread": "0.28 eV (18%)"}, "desorption_barrier_of_the_by_product_eV": {"r²SCAN+rVV10": 0.17, "rev-vdW-DF2": 0.14, "optB88-vdW": 0.21, "spread": "0.07 eV (41%)"}, "vibrations": "estimated", "log10_prefactor_per_second_at_250_C": 12.4, "notes_on_the_results": {"doubts": ["Its saddle wasn't followed down to the reactants and the products."]}}, "log10_rate_of_the_fastest_reaction_per_site_per_second": {"r²SCAN+rVV10": [-20.3, -16.7, -14.3], "rev-vdW-DF2": [-21.1, -17.4, -14.9], "optB88-vdW": [-17.0, -14.1, -12.0], "spread": [4.1, 3.3, 2.9]}}, "SiO₂": "It wasn't calculated, since this layer isn't shown to stay at any of these temperatures, by any of the methods."}, "precursor_on_a_layer_with_one_molecule_missing": {"Mo(110)": {"cell": "1.54 nm², with 144 atoms in the slab and its layer, 2×2 k-points and a cutoff of 540 eV", "not_searched": ["No further reaction was searched, since in the learned potential the precursor reacts freely with the face itself."], "whole_molecule": {"held_by": "bonding of its C to the face's Mo, bonding of its O to the face's Mo, bonding of its Mo to an inhibitor's O and bonding of its Mo to the face's Mo", "shortest_distances_Å": {"its O to the face's Mo": 2.09, "its C to the face's Mo": 2.15}, "height_of_its_Mo_above_the_undisturbed_layer's_highest_heavy_atom_Å": -0.4, "bader_charge_of_the_bound_molecule_e": -1.7, "binding_energy_eV": {"r²SCAN+rVV10": -1.63, "rev-vdW-DF2": -1.21, "optB88-vdW": -1.29, "spread": "0.42 eV (26%)"}, "vibrations": "estimated", "desorption": {"log10_prefactor_per_second_at_250_C": 20.3, "log10_rate_constant_per_second": {"r²SCAN+rVV10": [1.0, 4.7, 7.2], "rev-vdW-DF2": [6.1, 8.8, 10.6], "optB88-vdW": [5.1, 8.0, 10.0], "spread": [5.1, 4.1, 3.4]}}}, "fastest_reaction_by_r²SCAN+rVV10_at_250_C": {"equation": "Mo(cht)(CO)₃ → Mo(cht)(CO)₂* + CO*", "doubts": ["Some of these results are doubtful; see the notes after them."], "sort": "scission of its Mo–CO bond", "vibrations": "estimated", "notes_on_the_results": {"doubts": ["Its energy rises all the way to its products, with no transition state. By r²SCAN+rVV10 at 250 °C its product mostly falls back, so its rate rests on the assumed further step, and would be higher if that is quicker, as when its parts move apart on the metal or one of them desorbs.", "Its own way in had a hump, which isn't counted, since in the learned potential another pose gets to the face more easily. No path between the two was searched."]}}, "log10_rate_of_the_fastest_reaction_per_site_per_second": {"r²SCAN+rVV10": [-3.7, -3.5, -5.3], "rev-vdW-DF2": [-6.3, -8.0, -9.2], "optB88-vdW": [-4.2, -6.3, -7.7], "spread": [2.6, 4.5, 3.9]}}, "SiO₂": "It wasn't calculated, since this layer isn't shown to stay at any of these temperatures, by any of the methods."}, "comparison": {"about": "These are calculated steps on ideal slabs, and no forecast of whether or where a film grows, even where the methods agree. A rule that we built on such steps called 22 of 50 published cases of selective deposition rightly (44%), where always saying “no selectivity” gets 25. What follows comes from the same states as the rates above. The precursor's uptake is how often an empty site gains it for at least a second. Where the bound molecule stays that long, every collision is assumed to count, less any that a calculated saddle before that state turns back. Otherwise it's the collisions times the chance of its likeliest reaction that leaves its central atom there. It has a range where a product can fall back or carry that atom off, or where the whole molecule, if it ignored its neighbours, would fill most sites but leaves within a second, as the further step that uses that state up takes a second or no time. Where r²SCAN+rVV10 has a by-product leave within that second, its calculated exit is the further step, and gives no range. By our own criterion the inhibitor stays where a lone molecule takes the layer's form within 100 s at 100 Pa, and then can't return to the gas within a second. A form that loses an H to a metal, or an acidic one to a bare metallic nitride's N or a metal's adsorbed O (whose hop to the metal is assumed), stays instead unless it's over 0.2 eV uphill in free energy, with that H adsorbed or gone as H₂ at 0.1 Pa, and always where we lack the H's energy. The layer is then taken to be complete, unless heat removes one of its molecules, or takes one over the top of a scission on a metal (other than a β hydrogen's), within a second, which may only thin it, and the precursor then has no rate. Nor has it where a form that wouldn't last crosses such a top, or loses one of two fragments other than H, sooner than it returns to the gas. Otherwise, where no form stays the surface is taken to be clean, though a few molecules may still break there, and where only another form does, whose layer wasn't calculated, the precursor has no rate. A layer is full by our own cut-off on what a further molecule gains, and a missing molecule's site is as it was before the inhibitor came. Further bonds, cross-links and reactions of a molecule's leftover ligands are left out, and only a few sorts of loss were searched. A form that has given off a by-product is assumed not to return, though on a hydroxylated oxide it might, by taking a neighbouring OH's proton.", "the_inhibitor's_fate": {"Mo(110)": {"note": "These leave out its decomposition, which has no calculated rate.", "r²SCAN+rVV10": ["stays unless it decomposes", "stays unless it decomposes", "stays unless it decomposes"], "rev-vdW-DF2": ["stays unless it decomposes", "stays unless it decomposes", "stays unless it decomposes"], "optB88-vdW": ["stays unless it decomposes", "stays unless it decomposes", "stays unless it decomposes"]}, "SiO₂": {"r²SCAN+rVV10": ["reacts too slowly to stay", "doesn't stay", "doesn't stay"], "rev-vdW-DF2": ["reacts too slowly to stay", "doesn't stay", "doesn't stay"], "optB88-vdW": ["reacts too slowly to stay", "doesn't stay", "doesn't stay"], "HSE06-D3(BJ)": ["reacts too slowly to stay", "doesn't stay", "doesn't stay"], "ωB97M-V": ["reacts too slowly to stay", "reacts too slowly to stay", "doesn't stay"]}}, "log10_of_the_precursor's_uptake_on_Mo(110)_over_that_on_SiO₂": {"without the inhibitor": {"r²SCAN+rVV10": [6.4, "5.8 to 8.5", "5.7 to 10.0"], "rev-vdW-DF2": ["5.8 to 7.6", "5.8 to 9.6", "5.7 to 11.0"], "optB88-vdW": ["0.0 to 3.7", "2.8 to 6.5", "3.2 to 8.3"], "spread": [6.4, 3.1, 2.7]}}, "at_250_C": {"the inhibitor": "By r²SCAN+rVV10, on Mo(110) the inhibitor stays unless it decomposes, and on SiO₂ it doesn't stay. On Mo(110) the layer's form comes from scission of its O–H bond, but a lone molecule mostly reacts by scission of one of its C–H bonds, from which no way to that form was calculated. On Mo(110) no rate is given for the layer's loss by heat. On SiO₂ the inhibitor would react in about 10^3.6 s, so a longer dose or a slightly lower barrier would leave some of it. The film's own surface is like Mo(110), so in this model further doses of the inhibitor would fare on the film as they do there.", "without the inhibitor": "By r²SCAN+rVV10, on Mo(110) the precursor binds by 5.9 eV and stays, and is assumed to be taken up at every collision, which is an upper limit, as any barrier on its way in is left out. On Mo(110) its bound state already has a bond far longer than in the gas, and so is partly reacted. On SiO₂ the precursor is taken up by reacting (O–H* + Mo(cht)(CO)₃ → O–Mo(CO)₃(cht·H)*), at about 10^-4 s⁻¹, or at about 10^-2 s⁻¹ if that product, which can fall back, is used up at once. On SiO₂ that reaction may have an easier way than the one that is given, so the rate may be too low. Its calculated uptake is at least tenfold faster on Mo(110) by all 3 methods."}}, "run_times": {"about": "Measured hours of all the calculations that this pair draws on, most of which other records share. A card is a GPU.", "programs": ["dft", "dft", "PET-MAD-S 1.6.0", "simple-dftd3 1.7"], "r²SCAN+rVV10": {"core_hours": 1420.67}, "rev-vdW-DF2": {"core_hours": 136.06}, "optB88-vdW": {"core_hours": 138.78}, "HSE06-D3(BJ)": {"core_hours": 0.2, "card_hours": 0.09}, "ωB97M-V": {"core_hours": 0.45, "card_hours": 0.2}, "searches, and other runs": {"core_hours": 475.84, "card_hours": 0.27}}}